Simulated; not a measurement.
{"formula": "C19H16BrNO", "space_group": "P2_1", "property": "band gap", "method": {"name": "HSE06, without phonons or spin–orbit coupling, but for the values that name the coupling", "program": "dft", "known_error": ""}, "notes": ["Coordinates of k are in the reciprocal axes of the conventional cell."], "values": {"band_gap_eV": 2.86, "gap_type": "indirect", "valence_top_at": "zone-boundary point k = (0.5, 0, −0.5)", "conduction_bottom_at": "zone-boundary point k = (0.5, 0, 0)", "least_direct_gap_eV": 2.9, "least_direct_gap_at": "zone-boundary point k = (0.5, 0, −0.5)", "band_gap_with_spin_orbit_eV": 2.86}, "structure": {"cell": {"a": 5.467, "b": 16.219, "c": 8.433, "beta": 101.08}, "sites": [["C", "2a", 0.0164, 0.0022, 0.3245], ["C", "2a", 0.0235, 0.2976, 0.0953], ["C", "2a", 0.0224, 0.9536, 0.5956], ["C", "2a", 0.0874, 0.5, 0.5374], ["C", "2a", 0.0573, 0.2193, 0.7048], ["C", "2a", 0.1361, 0.1586, 0.8192], ["C", "2a", 0.2016, 0.7568, 0.9345], ["C", "2a", 0.1793, 0.2301, 0.5762], ["C", "2a", 0.2302, 0.9568, 0.316], ["C", "2a", 0.2507, 0.8791, 0.0646], ["C", "2a", 0.2381, 0.909, 0.5898], ["C", "2a", 0.282, 0.0324, 0.0625], ["C", "2a", 0.3403, 0.9539, 0.1632], ["C", "2a", 0.3435, 0.1098, 0.81], ["C", "2a", 0.3391, 0.9102, 0.4505], ["C", "2a", 0.3752, 0.8083, 0.0359], ["C", "2a", 0.3826, 0.1801, 0.5669], ["C", "2a", 0.4346, 0.0458, 0.9336], ["C", "2a", 0.4697, 0.1212, 0.6823], ["H", "2a", 0.0594, 0.4522, 0.297], ["H", "2a", 0.1007, 0.7579, 0.2847], ["H", "2a", 0.0737, 0.5392, 0.7773], ["H", "2a", 0.0352, 0.1512, 0.9164], ["H", "2a", 0.0848, 0.0344, 0.0061], ["H", "2a", 0.1296, 0.4133, 0.0155], ["H", "2a", 0.1152, 0.2761, 0.4843], ["H", "2a", 0.2353, 0.696, 0.8909], ["H", "2a", 0.2026, 0.2803, 0.1648], ["H", "2a", 0.2561, 0.5346, 0.5354], ["H", "2a", 0.3128, 0.0868, 0.1415], ["H", "2a", 0.3257, 0.873, 0.6936], ["H", "2a", 0.3696, 0.5833, 0.324], ["H", "2a", 0.5055, 0.8745, 0.4453], ["H", "2a", 0.4309, 0.2956, 0.9164], ["H", "2a", 0.5424, 0.9475, 0.1995], ["O", "2a", 0.3712, 0.5082, 0.0677], ["N", "2a", -0.0081, 0.3713, 0.0152], ["Br", "2a", 0.4559, 0.695, 0.6119]], "relaxed_in": "r²SCAN+rVV10", "starting_structure": "a measured one from the Crystallography Open Database"}, "ground_state": {"method": "r²SCAN+rVV10", "program": "dft", "energy_above_hull_meV_per_atom": 218, "band_gap_eV": 2.06, "magnetic_order": "none"}, "notes_on_the_results": {"notes": ["Spin–orbit coupling doesn't change the gap in r²SCAN on this structure, and so is taken not to change HSE06's.", "The remaining notes are on the crystal's structure and ground state.", "Its volume ends 7% smaller than in the measured structure from which it began. The calculation leaves out thermal and zero-point expansion."]}, "run_times": {"this_property": ["HSE06 single point with band energies (76 atoms, 12 k-points, bands at 6 k-points): 67 s on 32 vCPUs (Intel Xeon).", "r²SCAN single point, 2 runs (76 atoms): 13 s (18 k-points) and 47 s (56 k-points) on 16 vCPUs.", "r²SCAN single point with band energies, 2 runs (76 atoms, 18 k-points): 36 s (bands at 26 k-points) and 65 s (bands at 50 k-points) on 16 vCPUs (Intel Xeon).", "r²SCAN+SOC single point with band energies (76 atoms, 18 k-points, with a search for the band edges over many further k-points): 3.8 min on 16 vCPUs (Intel Xeon).", "Together these used 2.3 vCPU-hours.", "Of these, the runs added for a study of the band edges with spin–orbit coupling (methods run: r²SCAN, r²SCAN+SOC) used 1.7 vCPU-hours.", "A calculation may also rest on runs that weren't added for it."]}}